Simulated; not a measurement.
{"subject": "A step of wet etching: the Ge–Si bond of GeH–Si at a corner of a ten-atom cage cut from silicon and capped with H, as on a (111) face, with Si elsewhere, attacked in water by HF, with 3 further water molecules", "context": "The cluster is a free molecule that stands for one site of SiGe, with no lattice to hold it. The etchant is met in dilute HF. Clusters and etchants are crossed systematically, so this needn't be a workable etch, and one step's rate isn't a film's etch rate.", "cluster_smiles": "[SiH2]1[SiH]2[SiH2][SiH]3[SiH2][SiH]1[SiH2][GeH:1]([SiH2]2)[SiH2:2]3", "etchant_smiles": "[FH:3]", "numbered_atoms": "1 is the centre, 2 leaves it, and 3 or an atom like it attacks. Protons on N, O, S and halogens are free to move, so the names are of the starting forms.", "total_charge": 0, "method": {"search": "A learned potential (OrbMol-v2), with a correction for the solvent that we fitted to DFT, searched at random for the complexes, intermediates and saddles, with protons passing directly or by way of the other molecules. It kept only paths on which the named etchant breaks the named bond, though a water may bind the centre too, and which leave the cluster's other bonds whole. So an attack by another of the molecules, on another bond or on a capping group may be faster. Most of that search ran on a quicker network that we taught to copy the potential, which then refined the lowest. All structures are closed shells, so no path by way of radicals, or of the solid's own electrons and holes, was searched.", "structures_and_vibrations": "B3LYP-D4 in PySCF, in a C-PCM continuum of water with SMD's radii (but at least 2 Å for metals), then converged the lowest candidates, followed each saddle downhill to both its ends by relaxations in short steps, and gave the vibrations, by differences of its forces. Its basis is def2-SVP on H to F, and def2-TZVP on heavier atoms without the main groups' f functions, with diffuse functions on N, chalcogens and halogens. Every structure, vibration and energy here is from DFT or beyond. ", "energies": "Final energies are single points by PySCF, in the def2-TZVPD basis with density fitting, in SMD's continuum of water at 25 °C, with SMD18's radii for Br and I and at least 2 Å for each metal. Elements past Kr have def2's scalar-relativistic core potentials, and there is no other relativity, no spin–orbit coupling and no counterpoise correction. The second continuum is C-PCM, with 1.2 times the van der Waals radii (1.32 Å for H, and at least 2.4 Å for metals) and no surface tensions. The values in a vacuum are on the same structures. There most ions with two or more negative charges don't bind their last electrons, which only the basis holds in.", "charges_and_bond_orders": "Charges, Wiberg's bond orders (both in intrinsic atomic orbitals) and frontier levels are ωB97M-V's in SMD. Atoms are numbered by their lines in that point's own structure, and angles are in degrees.", "free_energies": "A free energy adds to each method's energy the zero-point and thermal terms of a rigid rotor and harmonic oscillator, with Grimme's free-rotor entropy for soft modes, at 1 mol/L. Each state is the lowest arrangement that was found for it, with no symmetry number or entropy of conformers, so values are for one bond. Changes of conformer and of hydrogen bonds, the moves of protons away from an intermediate's centre or within the reactants' and products' complexes, and a metal's uptake of water are all taken to be fast.", "barriers_and_rates": "The barrier is the largest rise in free energy along the path, from the separate reactants, their complex, or any intermediate that is reached before that rise's top. B3LYP-D4, with estimated thermal terms, judges which minima off the path are so reached. But where such a minimum seemed deep enough to raise the barrier, and its way in lay within about 30 kJ/mol of that top, ωB97M-V at 25 °C settles it for all methods. Every method's barrier is along the path that is lowest by ωB97M-V, which needn't be its own lowest. Rates are Eyring's, with no tunnelling or recrossing. The continuum is that of pure water at 25 °C at every temperature, which is a rough stand-in for a hot or concentrated bath, and its own entropy is counted in the energy. Bringing molecules together costs a gas's entropy here, so a barrier from the separate reactants probably grows too fast with temperature, by roughly 15 kJ/mol in 100 K, and these rates give no reliable activation energy."}, "known_errors": "These calculations missed their check against measurements, in every method. On 31 measured rates of molecules in water, ωB97M-V's barriers are 13 kJ/mol (17%) off on average, which is over a hundredfold in rate. It orders 49 of 53 clearly different pairs of molecules' rates rightly, but its differences are about as far off as the measured ones are large. Against 19 etch rates of Si, Ge and their compounds, each taken as one site's barrier, it's 27 kJ/mol (30%) off, and orders only 16 of 21 clear pairs rightly, so it doesn't predict selectivities. Its 22 activation energies are 30 kJ/mol (51%) too low on average. No molecule tested an oxidation, fluoride's attack on Si, or any bond of Si or Ge but Si–O, and nothing tested HfO₂, ZrO₂, a low-k film or any III–V compound but AlN. For bonds of Ge, ωB97M-V rightly makes SiGe slower than Si in TMAH, but with a barrier 40 kJ/mol (46%) too high. That of Ge in H₂O₂ is 57 (83%) too high, which wrongly makes it slower than Si there, though it really etches far faster. In our own tests, three new searches in place of the one, with an earlier and less thorough way of following them up, moved 102 barriers by 4 kJ/mol (6%) on average, 13 of them by over 10, and by at most 26. Converging and vibrating the structures again in a triple-zeta basis on every atom moved 21 smaller cases' barriers by 1.2 kJ/mol (1.4%) on average, and by at most 4. The forces leave out the grid's response. Adding it, on a finer grid, moved 34 structures' free energies by 0.3 kJ/mol on average (0.4% of a typical barrier), and by at most 3.", "separate_reactants": {"about": "The zero of every level is the cluster alone at 1 mol/L, and the etchant together with its waters at 1 mol/L, each in the continuum.", "cluster": {"centre": "Ge8", "centre's_charge": -0.1, "centre's_neighbours": [{"atoms": "Ge8–Si10", "group": "SiH₂(Si), which leaves", "length_ang": 2.395, "bond_order": 0.99, "charge": 0.28}, {"atoms": "Ge8–Si7", "group": "SiH₂(Si)", "length_ang": 2.395, "bond_order": 0.99, "charge": 0.28, "angle_from_the_leaving_atom": 109}, {"atoms": "Ge8–Si9", "group": "SiH₂(Si)", "length_ang": 2.395, "bond_order": 0.99, "charge": 0.28, "angle_from_the_leaving_atom": 109}, {"atoms": "Ge8–H22", "group": "H", "length_ang": 1.548, "bond_order": 0.96, "charge": -0.04, "angle_from_the_leaving_atom": 110}], "highest_filled_eV": -9.39, "lowest_empty_eV": 0.417}, "etchant_with_its_waters": {"molecules": "HF + 3 H₂O", "highest_filled_eV": -11.694}}, "mechanism": "direct: no adduct of the new group was found to lie on the path", "lowest_path_found": [{"point": "the reactants' complex", "molecules": "GeSi₉H₁₆ + HF + 3 H₂O", "free_energy_at_25_C_kJ_per_mol": {"ωB97M-V": 28.5, "PBE0-D3(BJ)": 27.0, "r²SCAN-D4": 29.3, "LC-ωPBE-D3(BJ)": 27.1, "ωB97M-V in C-PCM": 39.4}, "energy_without_thermal_terms_by_ωB97M-V_kJ_per_mol": -22.7, "centre": "Ge8", "centre's_charge": -0.11, "centre's_neighbours": [{"atoms": "Ge8–Si10", "group": "SiH₂(Si), which leaves", "length_ang": 2.395, "bond_order": 0.99, "charge": 0.27}, {"atoms": "Ge8–Si7", "group": "SiH₂(Si)", "length_ang": 2.396, "bond_order": 0.98, "charge": 0.28, "angle_from_the_leaving_atom": 108}, {"atoms": "Ge8–Si9", "group": "SiH₂(Si)", "length_ang": 2.395, "bond_order": 0.99, "charge": 0.28, "angle_from_the_leaving_atom": 111}, {"atoms": "Ge8–H26", "group": "H", "length_ang": 1.55, "bond_order": 0.96, "charge": -0.04, "angle_from_the_leaving_atom": 109}]}, {"point": "saddle 1", "what": "Between the two ends of its descents, Ge8–F11 forms, Ge8–Si10 breaks and H36 moves from O14 to Si10.", "unstable_mode_per_cm": "128i", "that_mode_mostly_changes": ["Si10–H36", "Ge8–Si10"], "free_energy_at_25_C_kJ_per_mol": {"ωB97M-V": 184.1, "PBE0-D3(BJ)": 186.2, "r²SCAN-D4": 184.9, "LC-ωPBE-D3(BJ)": 198.6, "ωB97M-V in C-PCM": 202.9}, "energy_without_thermal_terms_by_ωB97M-V_kJ_per_mol": 140.5, "centre": "Ge8", "centre's_charge": 0.52, "centre's_neighbours": [{"atoms": "Ge8–Si10", "group": "SiH₂(Si), which leaves", "length_ang": 3.534, "bond_order": 0.07, "charge": -0.26}, {"atoms": "Ge8–Si7", "group": "SiH₂(Si)", "length_ang": 2.409, "bond_order": 0.96, "charge": 0.25, "angle_from_the_leaving_atom": 86}, {"atoms": "Ge8–Si9", "group": "SiH₂(Si)", "length_ang": 2.413, "bond_order": 0.96, "charge": 0.26, "angle_from_the_leaving_atom": 83}, {"atoms": "Ge8–F11", "group": "F", "length_ang": 1.852, "bond_order": 0.54, "charge": -0.63, "hydrogen_bonds_accepted": 0, "angle_from_the_leaving_atom": 171}, {"atoms": "Ge8–H26", "group": "H", "length_ang": 1.541, "bond_order": 0.94, "charge": -0.07, "angle_from_the_leaving_atom": 72}], "other_changing_bonds": [{"atoms": "Si10–H36", "length_ang": 2.118, "bond_order": 0.27}, {"atoms": "O14–H36", "length_ang": 1.062, "bond_order": 0.61}]}, {"point": "the products' complex", "molecules": "GeSi₉H₁₇F + 3 H₂O", "free_energy_at_25_C_kJ_per_mol": {"ωB97M-V": 37.8, "PBE0-D3(BJ)": 60.1, "r²SCAN-D4": 48.7, "LC-ωPBE-D3(BJ)": 53.4, "ωB97M-V in C-PCM": 52.3}, "energy_without_thermal_terms_by_ωB97M-V_kJ_per_mol": -0.9, "centre": "Ge8", "centre's_charge": 0.55, "centre's_neighbours": [{"atoms": "Ge8–Si10", "group": "SiH₃(Si), which leaves", "length_ang": 6.584, "bond_order": 0, "charge": 0.42}, {"atoms": "Ge8–Si7", "group": "SiH₂(Si)", "length_ang": 2.408, "bond_order": 0.96, "charge": 0.26}, {"atoms": "Ge8–Si9", "group": "SiH₂(Si)", "length_ang": 2.411, "bond_order": 0.96, "charge": 0.26}, {"atoms": "Ge8–F11", "group": "F", "length_ang": 1.847, "bond_order": 0.55, "charge": -0.56, "hydrogen_bonds_accepted": 2}, {"atoms": "Ge8–H26", "group": "H", "length_ang": 1.546, "bond_order": 0.95, "charge": -0.06}], "imaginary_modes_counted_as_real_per_cm": ["14i"]}], "barrier": {"at_25_C_kJ_per_mol": {"ωB97M-V": 184.1, "PBE0-D3(BJ)": 186.2, "r²SCAN-D4": 184.9, "LC-ωPBE-D3(BJ)": 198.6, "ωB97M-V in C-PCM": 202.9}, "range_over_the_methods_kJ_per_mol": 18.8, "that_range_as_percent_of_ωB97M-V's_barrier": 10, "by_ωB97M-V_it_runs": "from the separate reactants to saddle 1", "its_parts_by_ωB97M-V_kJ_per_mol": {"energy_in_a_vacuum": 197.7, "the_continuum": -57.3, "zero_point_energy": -3.8, "thermal_enthalpy": 4.5, "minus_T_times_entropy": 42.9}}, "rates": [{"celsius": 25, "barrier_by_ωB97M-V_kJ_per_mol": 184.1, "log10_of_the_rate_per_second_with_1_mol_per_L_of_etchant": {"ωB97M-V": -19.5, "PBE0-D3(BJ)": -19.8, "r²SCAN-D4": -19.6, "LC-ωPBE-D3(BJ)": -22.0, "ωB97M-V in C-PCM": -22.7}, "log10_of_the_dilute_rate_constant_from_the_separate_reactants_by_ωB97M-V_L_per_mol_s": -19.5}, {"celsius": 80, "barrier_by_ωB97M-V_kJ_per_mol": 193.0, "log10_of_the_rate_per_second_with_1_mol_per_L_of_etchant": {"ωB97M-V": -15.7, "PBE0-D3(BJ)": -16.0, "r²SCAN-D4": -15.8, "LC-ωPBE-D3(BJ)": -17.8, "ωB97M-V in C-PCM": -18.5}}], "net_reaction": {"about": "That bond's reaction with the neutral reagent, between separate molecules in the continuum with no explicit water, each at 1 mol/L but for water, which is pure. Against eight measured equilibria, ωB97M-V's net reactions are 28 kJ/mol (109%) too favourable for the four in which HF replaces a borate's OH, and 6 (47%) off on average for the rest. Against the NBS tables (Wagman et al., J. Phys. Chem. Ref. Data 11, Suppl. 2, 1982), ωB97M-V in SMD hydrates a lone HF 14 kJ/mol (43%) too weakly, and a water 4 kJ/mol (16%) too strongly, which by itself makes the side with HF too high.", "smiles": "F + [SiH2]1[SiH]2[SiH2][SiH]3[SiH2][SiH]1[SiH2][GeH]([SiH2]2)[SiH2]3 >> [F][GeH]1[SiH2][SiH]2[SiH2][SiH]([SiH3])[SiH2][SiH]([SiH2]2)[SiH2]1", "free_energy_at_25_C_kJ_per_mol": {"ωB97M-V": 8.1, "PBE0-D3(BJ)": 24.4, "r²SCAN-D4": 9.6, "LC-ωPBE-D3(BJ)": 21.3, "ωB97M-V in C-PCM": 12.0}, "energy_without_thermal_terms_by_ωB97M-V_kJ_per_mol": -16.0}, "other_saddles_or_held_points": {"about": "These are the structures' own B3LYP-D4 energies, with no thermal terms, above the reactants' complex. None is on the paths above.", "list": [{"between": ["an intermediate with the bond broken and nothing in its place", "a side reaction's product"], "is_a_saddle": true, "energy_kJ_per_mol": 153.2, "changing_bonds_ang": ["Ge–H 1.71", "Si–O 2.40", "Si–H 1.60"]}, {"between": ["the products' complex", "an intermediate with the bond broken and nothing in its place"], "is_a_saddle": true, "energy_kJ_per_mol": 156.8, "changing_bonds_ang": ["Ge–F 2.54"]}, {"between": ["the products' complex", "an intermediate with the bond broken and a new group on the centre"], "is_a_saddle": true, "energy_kJ_per_mol": 163.0, "changing_bonds_ang": ["O–H 1.03", "O–H 1.19", "O–H 1.23"]}, {"between": ["the reactants' complex", "a side reaction's product"], "is_a_saddle": true, "energy_kJ_per_mol": 178.5, "changing_bonds_ang": ["Ge–Si 2.70", "Ge–H 1.82", "Si–F 2.77", "F–H 1.42"]}]}, "starts_in_the_search": 8716, "series": ["MH–M′ in a ten-atom cage, as on a (111) face, in which what changes is the elements", "GeH–Si at a corner of a ten-atom cage cut from silicon and capped with H, as on a (111) face, with Si elsewhere with each etchant"], "run_times": ["search by a learned potential (OrbMol-v2) plus a model of solvation (37 atoms): 1,092 s on 32 vCPUs (AMD EPYC).", "convergence of saddles, with the descents to their ends, by B3LYP-D4 in C-PCM water, in PySCF, 8 runs (37 atoms): 192 to 5,352 s each on 16 vCPUs (AMD EPYC, Intel Xeon).", "relaxation of the lowest candidates by B3LYP-D4 in C-PCM water, in PySCF, 4 runs (26 to 37 atoms): 82 to 1,223 s each on 16 vCPUs (AMD EPYC, Intel Xeon).", "vibrations by B3LYP-D4 in C-PCM water, in PySCF, 8 runs (26 to 37 atoms): 870 to 1,546 s each on 32 vCPUs (AMD EPYC, Intel Xeon).", "search by a learned potential (OrbMol-v2) plus a model of solvation, 3 runs (11 to 28 atoms): 35 to 317 s each on 16 vCPUs (AMD EPYC, Intel Xeon).", "relaxation of the lowest candidates by B3LYP-D4 in C-PCM water, in PySCF, 2 runs (2 to 11 atoms): 12 to 117 s each on 4 vCPUs (AMD EPYC).", "vibrations by B3LYP-D4 in C-PCM water, in PySCF, 2 runs (2 to 11 atoms): 7 to 113 s each on 4 vCPUs (AMD EPYC).", "search by a learned potential (OrbMol-v2) plus a model of solvation (2 atoms): 11 s on 4 vCPUs (AMD EPYC).", "def2-TZVPD single points in PySCF, in four functionals in SMD water, and in ωB97M-V also in C-PCM and a vacuum, 3 runs (37 atoms): 842 to 1,025 s each on 16 vCPUs (AMD EPYC, Intel Xeon).", "def2-TZVPD single points in PySCF, in four functionals in SMD water, and in ωB97M-V also in C-PCM and a vacuum, 2 runs (26 to 28 atoms): 538 to 620 s each on 8 vCPUs (AMD EPYC).", "def2-TZVPD single points in PySCF, in four functionals in SMD water, and in ωB97M-V also in C-PCM and a vacuum, 2 runs (2 to 11 atoms): 11 to 71 s each on 4 vCPUs (AMD EPYC)."]}